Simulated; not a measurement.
{"formula": "BaRh2Ga", "space_group": "R-3m", "property": "relaxed structure and formation energy", "method": {"name": "r²SCAN", "program": "dft", "known_error": "On alloys and other crystals with few anions or none in our tests, it missed measured formation enthalpies by 0.05 eV per atom and volumes by 1.5% on average. Its competing phases and elements may have used any of our builds. Put on one zero, their energies agreed within 0.13 meV per atom in nine of ten, but about one magnetic run in fifty ended in another state."}, "notes": ["A learned potential took the relaxation's first steps, and DFT finished it. No distortion of lower symmetry was looked for, except any that an order of spins or orbitals brings, so the crystal may be unstable against one.", "The hull is built from a list of measured and predicted phases of these elements, in the same method. Most of those were relaxed by a learned potential and then loosely by DFT, which in a few left the potential's cell as it was.", "In our tests the cohesive energies of 22 transition metals missed by 0.4 eV per atom on average, and a compound carries its elements' errors in proportion.", "The states at the Fermi level are averaged over about 0.1 eV.", "The formation energy is relative to bcc Ba, fcc Rh and α-Ga.", "Our list of phases has no other structure of this formula, so none was compared."], "values": {"formation_energy_eV_per_atom": -0.506, "energy_above_hull_meV_per_atom": 48, "cohesive_energy_eV_per_atom": 4.45, "band_gap_eV": 0.0, "states_at_fermi_level_per_eV_per_atom": 0.78, "unenhanced_sommerfeld_coefficient_mJ_per_K2_per_mol_of_atoms": 1.83, "density_g_per_cm3": 7.21, "volume_Å3_per_atom": 23.77, "magnetic_order": "none", "dimensions_of_bonding": 3, "is_polar": false, "nearest_neighbours_Å": {"Rh–Ga": 2.57, "Ba–Rh": 3.0}, "neighbours": {"Ba": "8 Rh (2 at 3.00 and 6 at 3.64 Å, the nearest two 180° apart) and 6 Ga at 3.79 Å", "Rh": "3 Ga at 2.57 Å, 3 Rh at 2.60 Å and 4 Ba (1 at 3.00 and 3 at 3.64 Å)", "Ga": "6 Rh at 2.57 Å and 6 Ba at 3.79 Å [distorted icosahedron]"}, "lowest_mixture_of_other_formulas": [{"formula": "BaRh3Ga2", "space_group": "P6/mmm", "share_of_atoms": 0.75, "formation_energy_eV_per_atom": -0.664, "structure_is_from": "Alexandria"}, {"formula": "BaRh", "space_group": "R-3m", "share_of_atoms": 0.25, "formation_energy_eV_per_atom": -0.223, "structure_is_from": "Alexandria"}], "energy_above_that_mixture_meV_per_atom": 48}, "structure": {"cell": {"a": 4.437, "c": 16.732}, "sites": [["Ba", "3a", 0, 0, 0], ["Rh", "6c", 0, 0, 0.1791], ["Ga", "3b", 0, 0, 0.5]], "relaxed_in": "r²SCAN", "before_relaxation": {"source": "a calculated one from the Alexandria database", "space_group": "R-3m", "cell": {"a": 4.469, "c": 16.878}, "sites": [["Ba", "3a", 0, 0, 0], ["Rh", "6c", 0, 0, 0.1824], ["Ga", "3b", 0, 0, 0.5]]}}, "notes_on_the_results": {"notes": ["No lower state came from starting with parallel or opposed spins."]}, "run_times": {"relaxation_and_ground_state": ["The learned potential PET-MAD, first guess at the structure, which DFT may not use (4 atoms): 13 s on 4 vCPUs (AMD EPYC).", "r²SCAN single point, 9 runs: from 6 s (4 atoms, 320 k-points, spin-polarised, light settings) to 12 s (8 atoms, 256 k-points, spin-polarised, light settings) on 4 vCPUs (AMD EPYC), summing to 76 s.", "r²SCAN single point, 2 runs (8 atoms, 256 k-points, spin-polarised, light settings): 7 to 8 s each on 16 vCPUs (AMD EPYC).", "r²SCAN relaxation (4 atoms, 500 k-points, 6 steps): 11 s on 4 vCPUs (AMD EPYC).", "r²SCAN relaxation (4 atoms, 2,560 k-points, 5 steps): 10 s on 16 vCPUs (AMD EPYC).", "r²SCAN single point with band energies (4 atoms, 675 k-points, bands at 264 k-points): 20 s on 4 vCPUs (AMD EPYC).", "Together these used 15 vCPU-minutes."]}}